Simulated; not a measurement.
{"formula": "KNa2InF6", "space_group": "R3", "property": "orbital make-up of the electronic states", "method": {"name": "r²SCAN, with Löwdin's projections of the states", "program": "our DFT code", "known_error": "In our tests on 61 crystals, our DFT code and VASP agreed within 0.05 eV on a centre and 1 point on a share nine times in ten, but another choice of orbitals often changes a share by 10 to 60% of itself, and typically moves a centre by 0.1 eV, or by 0.3 for an early metal's d and 0.7 for a metal's p."}, "notes": ["Our DFT code projects the states on free atoms' orbitals, made orthogonal by Löwdin's method, and our own script averages over energy, so counts and shares are approximate.", "A shell's centre is the mean energy of the middle 80% of its filled states, over all its element's atoms, and its marks are the means around their 10% and 90% points. Its count includes its share of the bonds, so a formally empty shell has one too.", "What a shell has below the lowest energy that is counted, as in the 2s bands of N, O and F, is left out, so its count can be short.", "Energies are from the valence-band top, and states are counted down to −12 eV, or −17 for K 3p and In 5s. A shell may have gaps between its marks, so its centre is a mean and needn't be a level. Weight in a distant band can pull a mark far out, and the centre too.", "The shares of the highest filled and the lowest empty state are means over any states that are degenerate with them. Those within 0.3 eV can differ, since a flatter band nearby can outweigh that state.", "These states are calculated without spin–orbit coupling, which would split In 5p.", "The remaining notes are on the crystal's structure and ground state.", "The gap of a halide in r²SCAN is typically 25 to 35% too narrow, by our tests."], "caution": "Some of these results are doubtful; see the notes after them.", "structure": {"cell": {"a": 5.835, "c": 15.655}, "sites": [["K", "3a", 0, 0, 0], ["Na", "3a", 0, 0, 0.2094], ["Na", "3a", 0, 0, 0.7211], ["In", "3a", 0, 0, 0.5183], ["F", "9b", 0.0273, 0.3498, 0.12], ["F", "9b", 0.087, 0.7125, 0.2724]], "relaxed_in": "r²SCAN", "starting_structure": "a calculated one from the Alexandria database"}, "values": {"filled_shells": {"K 3p": {"electrons_per_atom": 6.0, "centre_eV": -8.96, "lower_mark_eV": -9.0, "upper_mark_eV": -8.9}, "In 5s": {"electrons_per_atom": 0.4, "centre_eV": -3.36, "lower_mark_eV": -3.4, "upper_mark_eV": -3.3}, "In 5p": {"electrons_per_atom": 0.5, "centre_eV": -1.85, "lower_mark_eV": -2.0, "upper_mark_eV": -1.3}, "F 2p": {"electrons_per_atom": 5.7, "centre_eV": -0.77, "lower_mark_eV": -2.2, "upper_mark_eV": -0.1}}, "shares_within_0.3_eV_of_the_valence_band_top_percent": {"F 2p": 97, "the rest": 3}, "shares_within_0.3_eV_of_the_conduction_band_bottom_percent": {"In 5s": 25, "F 2p": 10, "In 5p": 2, "the rest": 63}, "shares_of_the_highest_filled_state_percent": {"F 2p": 97, "the rest": 3}, "shares_of_the_lowest_empty_state_percent": {"In 5s": 23, "F 2p": 8, "In 5p": 2, "the rest": 68}}, "ground_state": {"method": "r²SCAN", "program": "our DFT code", "energy_above_hull_meV_per_atom": 32, "magnetic_order": "none"}, "notes_on_the_results": {"notes": ["The highest energy at which K 3p holds most of the states is −8.89 eV, and the next band begins 5.45 eV above that.", "The rest of the states lies in shells that aren't named, such as most elements' outer s, or in no orbital, as between the atoms. At the conduction-band bottom it is so large that the named shells are a poor description. Most metals' empty p shells aren't projected on, so their neighbours' counts and shares take in part of that weight."]}, "run_times": {"this_property": ["Our DFT code, r²SCAN single point with density of states (10 atoms, 5×5×5 k-mesh, 12×12×12 k-mesh for the density of states): 19 s on 16 vCPUs (Intel Xeon)."]}}